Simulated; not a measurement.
{"formula": "ScVO3", "space_group": "R-3", "property": "dielectric response", "method": {"name": "r²SCAN+U (U = 1 eV on V) finite displacements for the vibrations and the Born charges, by forces and Berry phases, and HSE06 perturbation theory for the electronic permittivity, at 0 K, in its magnetic order", "program": "dft", "known_error": "In our tests of this method on magnetic insulators in which HSE06 gave a value, most of them with a U, the electronic permittivity was typically 5% from the measured one (12 crystals, whose mean errors reached 10%), and the static one typically 7% (15, many measured at room temperature, whose mean errors reached 21%)."}, "notes": ["Perturbation theory here doesn't take r²SCAN with spin, so the electronic permittivity is HSE06's, on the same structure.", "The indices and the reflectance, at normal incidence, hold well below the gap and above the vibrations, and the polarisability is by Clausius and Mossotti's relation. A single permittivity is a mean over directions, and the single index and the reflectance follow from the mean electronic permittivity. The principal indices are listed lowest first, and the birefringence is their spread.", "Tensors have x along a and y in the plane of a and b, and a Born tensor is that of the atom at its site's listed position, with a row for each direction of the field.", "The listed frequencies are harmonic, at Γ and transverse, with each degenerate set given once. Stability away from Γ wasn't calculated.", "The remaining notes are on the crystal's structure and ground state.", "In our tests on oxides, the gap in r²SCAN with a U missed measured ones by 0.5 eV on average, and was about as often too wide as too narrow.", "r²SCAN+U can choose the wrong magnetic order, or give one to a crystal that really has none."], "caution": "Some of these results are doubtful; see the notes after them.", "structure": {"cell": {"a": 5.197, "c": 14.026}, "sites": [["Sc", "6c", 0, 0, 0.1405], ["V", "6c", 0, 0, 0.3491], ["O", "18f", 0.0092, 0.3042, 0.2522]], "relaxed_in": "r²SCAN+U (U = 1 eV on V)", "starting_structure": "a calculated one from the Alexandria database"}, "values": {"static_permittivity": 17.7, "electronic_permittivity": 4.63, "ionic_permittivity": 13.0, "refractive_index": 2.15, "principal_refractive_indices": [2.084, 2.184, 2.184], "birefringence": 0.101, "reflectance_below_the_gap": 0.133, "electronic_polarisability_Å3_per_formula_unit": 7.15, "static_permittivity_tensor": [[17.7, 0, 0], [0, 17.7, 0], [0, 0, 17.6]], "electronic_permittivity_tensor": [[4.77, 0, 0], [0, 4.77, 0], [0, 0, 4.34]], "born_charges_e": [{"site": "Sc", "mean": 4.05, "tensor": [[4.1, 0.01, 0], [-0.01, 4.1, 0], [0, 0, 3.94]]}, {"site": "V", "mean": 3.55, "tensor": [[3.66, -0.05, 0], [0.05, 3.66, 0], [0, 0, 3.32]]}, {"site": "O", "mean": -2.53, "tensor": [[-2.41, 0.03, -0.58], [0, -2.76, -0.43], [-0.73, -0.4, -2.42]]}], "infrared_active_frequencies_cm-1": [265, 297, 319, 411, 422, 460, 472, 590], "permittivity_that_each_adds": [2.37, 3.21, 1.94, 0.12, 3.52, 1.06, 0.79, 0.03], "other_optical_frequencies_cm-1": [216, 263, 287, 288, 338, 386, 413, 485, 555, 671], "highest_polar_longitudinal_frequency_cm-1": 729}, "ground_state": {"method": "r²SCAN+U", "program": "dft", "energy_above_hull_meV_per_atom": 46, "magnetic_order": "ferromagnetic", "kind_of_order_is_decided_in_this_method": false}, "notes_on_the_results": {"notes": ["Of the 13.0 that the ions add to the mean permittivity, 3.52 comes from the vibration at 422 cm⁻¹ (kinetic energy 83% O and 14% V), 3.21 from that at 297 cm⁻¹ (66% O and 31% Sc) and 2.37 from that at 265 cm⁻¹ (58% Sc, 22% O and 21% V). The polar vibrations' mean frequency, weighted by what each adds and taken over inverse squares, is 332 cm⁻¹.", "The lowest optical vibration's kinetic energy is 53% Sc and 45% V, and the highest one's 99% O.", "Where the gap without exact exchange is narrow or closed, as it is here, HSE06's electronic permittivity can be far off.", "The structure's symmetry forbids piezoelectricity.", "For comparison, the crystal was relaxed again and calculated wholly in PBEsol, with a U of 2.4 eV on V. Its volume there is 1.1% smaller. Its gap on the k-mesh is then 1.12 eV. That gives a mean electronic permittivity of 6.05 and a static one of 19.6, with the lowest vibration at 216 cm⁻¹. That relaxation, and any run in PBEsol with phonons or Berry phases, count in this record's times, but not in its values.", "The remaining notes are on the crystal's structure and ground state.", "Another structure of this formula, one from the Materials Project in space group Pnma, lies 11 meV per atom below the crystal.", "The magnetic order is undecided, since the lowest states are too close to rank with confidence.", "The gap depends on the order: in r²SCAN+U and on the same k-points, another state, with opposed spins and no net moment, has a gap that is 0.26 eV wider."]}, "run_times": {"this_property": ["r²SCAN+U finite-difference Γ-point phonons with their ground state (10 atoms, 6×6×6 k-mesh, spin-polarised): 78 s on 16 vCPUs (AMD EPYC).", "r²SCAN+U single point with Berry-phase polarisation (10 atoms, 7×7×7 k-mesh, spin-polarised): 13 s on 4 vCPUs (AMD EPYC).", "r²SCAN+U single point with Berry-phase polarisation, 10 runs (10 atoms, 7×7×7 k-mesh, spin-polarised): 17 to 46 s each on 16 vCPUs, summing to 6.0 min.", "HSE06 single point (10 atoms, 98 k-points, spin-polarised): 70 s on 16 vCPUs (Intel Xeon).", "HSE06 DFPT permittivity and Born charges with their ground state (10 atoms, 98 k-points, further k-points of its own for the field's response, spin-polarised): 2.9 min on 32 vCPUs (Intel Xeon).", "PBEsol+U single point, 5 runs (10 atoms, spin-polarised): from 10 s (98 k-points) to 11 s (4×4×4 k-mesh, light settings) on 4 vCPUs (AMD EPYC), summing to 53 s.", "PBEsol+U search for the lowest filling of the orbitals, 2 runs (10 atoms, spin-polarised, light settings): 4 s (3×3×3 k-mesh) and 19 s (25 k-points) on 4 vCPUs (AMD EPYC).", "PBEsol+U relaxation (10 atoms, 98 k-points, spin-polarised, 6 steps): 21 s on 4 vCPUs (AMD EPYC).", "PBEsol+U single point with band energies, 2 runs (10 atoms, 7×7×7 k-mesh, spin-polarised): 10 s (bands at 18 k-points) and 24 s (bands at 93 k-points) on 4 vCPUs (AMD EPYC).", "PBEsol+U DFPT Γ-point phonons, permittivity and Born charges with their ground state (10 atoms, 6×6×6 k-mesh, further k-points of its own for the field's response, spin-polarised): 79 s on 16 vCPUs (Intel Xeon).", "Together these used 4.3 vCPU-hours."]}}